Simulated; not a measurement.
{"formula": "SmFeB4", "space_group": "Pbam", "property": "orbital make-up of the electronic states", "method": {"name": "r²SCAN, with Löwdin's projections of the states", "program": "our DFT code", "known_error": "In our tests on 61 crystals, our DFT code and VASP agreed within 0.05 eV on a centre and 1 point on a share nine times in ten, but another choice of orbitals often changes a share by 10 to 60% of itself, and typically moves a centre by 0.1 eV, or by 0.3 for an early metal's d and 0.7 for a metal's p."}, "notes": ["Our DFT code projects the states on free atoms' orbitals, made orthogonal by Löwdin's method, and our own script averages over energy, so counts and shares are approximate.", "A shell's centre is the mean energy of the middle 80% of its filled states, over all its element's atoms, and its marks are the means around their 10% and 90% points. Its count includes its share of the bonds, so a formally empty shell has one too.", "Energies are from the Fermi level, and states are counted down to −12 eV, or −17 for Sm 5d and B 2p. A shell may have gaps between its marks, so its centre is a mean and needn't be a level. Weight in a distant band can pull a mark far out, and the centre too.", "Densities of states are of both spins, and are converged to about 5%, except beside narrow peaks and in dips. Those at the Fermi level are averaged over about 0.1 eV, so beside a steep edge they take in its tail.", "The rest of the states lies in shells that aren't named, such as most elements' outer s, or in no orbital, as between the atoms. Most metals' empty p shells aren't projected on, so their neighbours' counts and shares take in part of that weight.", "The d shell of Sm is wide enough to take in part of the neighbours' states, so its weight in the filled states and at the Fermi level can be too high.", "The remaining notes are on the crystal's structure and ground state.", "A real form can lie above another if it is made at high pressure or temperature. DFT can also misrank two forms, as r²SCAN puts rutile above anatase, and hcp Co above bcc.", "Sm is calculated as trivalent, with its 4f electrons held in the core, so their moment and levels are left out. Its PAW file is pslibrary's, regenerated with an added f projector that was set by agreement with VASP.", "r²SCAN puts the magnetic metals Cr, Fe and Co too low in energy beside many of their compounds, so one that has been made can seem unstable, most of all where that element is among its competing phases.", "r²SCAN can give a metal moments that are too large, or that the real one lacks, and can choose the wrong order."], "caution": "The crystal's structure or ground state is in some doubt; see the notes after the results.", "structure": {"cell": {"a": 5.962, "b": 11.552, "c": 3.487}, "sites": [["Sm", "4g", 0.126, 0.1505, 0], ["Fe", "4g", 0.1267, 0.4172, 0], ["B", "4h", 0.0223, 0.6887, 0.5], ["B", "4h", 0.1115, 0.5459, 0.5], ["B", "4h", 0.1411, 0.9668, 0.5], ["B", "4h", 0.2223, 0.8178, 0.5]], "relaxed_in": "r²SCAN", "starting_structure": "a measured one from the Crystallography Open Database"}, "values": {"filled_shells": {"Sm 5d": {"electrons_per_atom": 2.1, "centre_eV": -4.02, "lower_mark_eV": -9.3, "upper_mark_eV": -1.1}, "Fe 3d": {"electrons_per_atom": 6.7, "centre_eV": -2.4, "lower_mark_eV": -4.8, "upper_mark_eV": -0.6}, "B 2p": {"electrons_per_atom": 2.5, "centre_eV": -4.24, "lower_mark_eV": -9.1, "upper_mark_eV": -1.6}}, "states_at_the_fermi_level_per_eV_per_atom": 0.21, "mean_states_per_eV_per_atom_in_ranges_from_the_fermi_level": {"−1.5 to 0 eV": 0.36, "−0.3 to 0 eV": 0.28, "0 to 0.3 eV": 0.21, "0 to 1.5 eV": 0.31}, "shares_at_the_fermi_level_percent": {"Fe 3d": 53, "B 2p": 29, "Sm 5d": 14, "the rest": 5}, "states_at_the_fermi_level_per_eV_per_atom_of_its_element": {"Sm 5d": 0.17, "Fe 3d": 0.67, "B 2p": 0.092}}, "ground_state": {"method": "r²SCAN", "program": "our DFT code", "energy_above_hull_meV_per_atom": 34, "magnetic_order_without_4f_moments": "ferromagnetic", "kind_of_order_is_decided_in_this_method": false}, "notes_on_the_results": {"notes": ["Within 1.5 eV of the Fermi level the density of states, per eV and atom and averaged over about 0.1 eV, is highest (0.54) at −0.75 eV. Within 1.5 eV of the Fermi level it is lowest (0.21) at +0.05 eV.", "The remaining notes are on the crystal's structure and ground state.", "Another structure of this formula, one built by analogy with a form of SmNiB₄, in space group I4/mmm, lies 6 meV per atom below the crystal.", "The magnetic order is undecided, since the lowest states are too close to rank with confidence."]}, "run_times": {"this_property": ["Our DFT code, r²SCAN single point with density of states (24 atoms, 180 k-points, 1,254-point k-mesh for the density of states, spin-polarised): 2.0 min on 16 vCPUs (AMD EPYC)."]}}